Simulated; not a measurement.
{"material": "amorphous Si₆₉H₂₁C₁₀ at 2.066 g/cm³", "family": "covalent amorphous films", "design": {"base": "Si", "second": "H", "second_percent": 21, "third": "C", "third_percent": 10, "fourth": null, "fourth_percent": 0, "packing": 91}, "nominal_atomic_percent": {"C": 10.0, "H": 21.0, "Si": 69.0}, "method": "One cell of this glass, which learned potentials quenched from the melt and DFT then relaxed. One cell's values scatter about the glass's. Springs hindered gas molecules from forming while it was hot, and where there is Si they also hinder any O from bonding to C or H. The density is an input. So fast a quench leaves far more dangling bonds than a real film has, and the composition may really crystallise or unmix. VASP then calculated the cells in r²SCAN+rVV10 at one k-point, without spin. A cell counts as relaxed if no force is over 0.15 eV/Å. A learned potential proposes how the ions follow a strain or a field, and directions in which it slides are pinned. That can leave one cell's modulus a fifth too high. The moduli are Voigt's averages, an upper bound. Neighbours are counted within 0.4 Å of the sum of their covalent radii but not across four-membered rings, and their means are over the atoms other than hydrogen. The mean bond length averages each kind of bond's median, and leaves out bonds to hydrogen. The formation energy is from the elements' crystals and molecules, whose runs had their own cutoff and k-meshes, with no correction. The electrons' responses are plain r²SCAN's. The spectrum is of independent electrons on a finer mesh, with the empty bands raised by HSE06's shift. The index is at 633 nm, from ε∞ in a finite field, with that spectrum's dispersion. A defect's absorption can pull a cell's index below √ε∞.", "check_against_measurements": {"summary": "Against measurements on deposited films, at their measured densities, this method's mean error, and its root-mean-square error in a change, were: Young's modulus 15% high and 31% (9 cases, and 4 with no value); index 31% high and 76% (10 cases, and 7 with no value); dielectric constant κ 4% low and 23% (13 cases, and 1 with no value). Over amorphous materials of all sorts, they were 1% high and 2% for 50 bond lengths, and 1% high and 13% for 53 coordination numbers. The index did no better than predicting no change. No formation energy or thermal conductivity was compared.", "properties": {"Young's modulus": {"bar": "missed, with an error in a change of 31%, against a bar of 22% and 143% for predicting no change", "least_change_taken_as_resolved": "37%"}, "dielectric constant κ": {"bar": "missed, with an error in a change of 23%, against a bar of 15% and 40% for predicting no change", "least_change_taken_as_resolved": "27%"}, "mean bond length": {"bar": "missed, with an error in a change of 2.7% among films, against a bar of 2% and 22% for predicting no change", "least_change_taken_as_resolved": "4%"}, "mean coordination number": {"bar": "missed, with an error in a change of 13% (15% among films), against a bar of 10% and 69% for predicting no change", "least_change_taken_as_resolved": "17%"}}, "failed": {"refractive index": "an error in a change of 76%, against a bar of 3.5% and 18% for predicting no change"}}, "caution": "Some of these results are doubtful; see the notes after them.", "atoms_in_the_cell": {"C": 12, "H": 24, "Si": 79}, "density_g_per_cm3": 2.066, "youngs_modulus_gpa": 86.794, "mean_coordination": 3.934, "mean_bond_length_angstrom": 2.284, "formation_energy_ev_per_atom": 0.246, "pressure_gpa": -1.279, "bulk_modulus_gpa": 57.991, "shear_modulus_gpa": 34.702, "failures": [], "structure_from_the_learned_potential": {"cubic_cell_side_angstrom": 12.426, "positions_angstrom": {"C": [[6.654, 9.92, 2.323], [6.491, 8.887, 1.278], [6.375, 7.956, 10.884], [12.239, 1.663, 0.95], [5.039, 8.132, 11.166], [7.199, 11.957, 0.916], [10.321, 12.308, 2.708], [6.825, 11.299, 2.054], [1.804, 2.086, 4.85], [2.825, 3.157, 4.395], [1.505, 7.974, 10.331], [3.344, 8.702, 1.468]], "H": [[2.655, 1.633, 11.036], [0.272, 11.174, 1.937], [9.269, 12.324, 2.985], [2.744, 11.92, 12.32], [5.726, 1.175, 11.215], [3.692, 7.852, 2.076], [0.086, 2.224, 1.849], [6.671, 11.949, 2.916], [12.226, 2.368, 0.114], [4.071, 5.548, 10.194], [4.504, 5.979, 7.477], [9.576, 2.017, 1.181], [0.593, 0.931, 0.752], [1.035, 12.343, 10.669], [4.721, 10.529, 0.029], [6.855, 2.733, 11.873], [7.22, 0.617, 0.995], [10.898, 0.316, 3.528], [2.52, 1.445, 2.232], [3.084, 3.502, 1.378], [2.521, 3.535, 3.414], [10.608, 11.264, 2.6], [8.108, 1.727, 2.921], [3.823, 2.73, 4.23]], "Si": [[8.9, 7.2, 3.493], [1.529, 8.322, 1.097], [10.06, 12.14, 11.622], [2.763, 8.706, 5.854], [10.014, 3.882, 10.372], [0.633, 9.623, 4.798], [3.478, 8.159, 9.965], [10.61, 7.522, 1.938], [1.11, 4.415, 6.816], [2.046, 11.361, 11.132], [8.92, 11.371, 8.123], [1.025, 6.235, 3.398], [10.531, 6.803, 11.056], [6.529, 9.699, 4.182], [6.024, 1.012, 5.244], [4.28, 10.076, 4.689], [4.799, 9.086, 0.365], [0.91, 9.378, 11.539], [9.773, 4.968, 12.406], [6.781, 7.14, 2.02], [3.136, 6.617, 4.292], [11.884, 1.342, 8.321], [2.223, 0.786, 3.531], [6.918, 5.618, 5.115], [3.957, 12.373, 4.857], [9.706, 12.023, 5.985], [2.998, 2.588, 9.947], [11.691, 4.707, 3.845], [5.147, 4.713, 6.427], [12.339, 6.269, 7.664], [9.833, 8.556, 12.378], [7.38, 2.438, 4.006], [6.73, 10.595, 7.589], [2.346, 0.892, 6.315], [10.197, 6.684, 6.855], [1.216, 5.928, 0.797], [6.506, 0.265, 10.336], [10.754, 1.769, 6.218], [7.398, 11.51, 5.504], [11.111, 10.093, 11.144], [8.875, 3.192, 5.759], [4.196, 4.35, 11.074], [0.111, 8.301, 2.975], [6.62, 4.455, 3.062], [11.263, 10.304, 6.28], [3.13, 10.061, 2.724], [10.255, 1.479, 10.045], [0.572, 8.365, 8.687], [10.736, 9.569, 8.789], [9.588, 5.327, 5.022], [3.989, 7.566, 7.715], [0.503, 6.484, 11.023], [7.261, 7.148, 9.37], [7.551, 5.212, 0.899], [10.547, 0.884, 1.146], [9.539, 7.52, 9.009], [5.591, 2.526, 7.026], [3.909, 1.381, 8.122], [9.574, 8.481, 5.479], [6.214, 8.287, 7.576], [3.384, 10.464, 9.474], [8.255, 1.058, 8.992], [7.682, 3.013, 7.827], [3.032, 4.664, 5.521], [6.523, 4.122, 11.463], [12.072, 4.835, 9.563], [3.331, 4.857, 0.803], [4.754, 5.82, 2.592], [7.53, 8.946, 12.087], [11.44, 5.301, 1.563], [5.088, 11.819, 8.744], [0.126, 2.928, 5.166], [1.884, 10.083, 7.742], [7.248, 7.914, 5.525], [1.172, 11.206, 3.123], [1.002, 3.106, 8.79], [7.774, 11.303, 11.728], [0.554, 11.945, 7.175], [7.817, 4.674, 9.549]]}}, "structure_relaxed_by_dft": {"cubic_cell_side_angstrom": 12.426, "positions_angstrom": {"C": [[6.673, 9.938, 2.36], [6.456, 8.92, 1.292], [6.353, 7.984, 10.908], [12.263, 1.72, 0.894], [5.013, 8.197, 11.196], [7.245, 11.982, 0.944], [10.49, 12.29, 2.681], [6.921, 11.31, 2.097], [1.775, 2.056, 4.755], [2.772, 3.15, 4.253], [1.459, 8.037, 10.414], [3.345, 8.511, 1.422]], "H": [[2.657, 1.713, 10.976], [0.492, 10.74, 2.145], [9.46, 12.237, 3.045], [2.657, 11.959, 0.205], [5.686, 1.251, 11.222], [3.703, 7.47, 1.531], [0.112, 2.311, 1.778], [6.852, 11.95, 2.98], [12.248, 2.396, 0.031], [4.172, 5.587, 10.07], [3.82, 6.192, 7.504], [9.593, 2.042, 1.228], [0.624, 0.981, 0.725], [1.068, 12.415, 10.861], [4.639, 10.619, 0.16], [6.912, 2.752, 11.861], [7.308, 0.643, 1.058], [11.113, 0.273, 3.486], [2.392, 1.246, 2.117], [3.124, 3.419, 1.184], [2.451, 3.49, 3.258], [10.817, 11.264, 2.487], [8.264, 1.659, 2.931], [3.78, 2.733, 4.098]], "Si": [[8.854, 7.214, 3.468], [1.47, 8.245, 1.154], [10.044, 12.211, 11.61], [2.725, 9.157, 6.273], [10.02, 3.941, 10.291], [0.601, 9.49, 5.037], [3.415, 8.23, 10.027], [10.596, 7.573, 1.981], [1.068, 4.47, 6.698], [2.04, 11.417, 11.39], [8.885, 11.387, 8.231], [0.984, 6.077, 3.275], [10.48, 6.888, 11.107], [6.553, 9.698, 4.227], [6.085, 0.993, 5.173], [4.363, 10.122, 4.859], [4.762, 9.159, 0.399], [0.853, 9.417, 11.649], [9.785, 4.983, 12.344], [6.806, 7.152, 1.958], [3.174, 6.618, 3.912], [11.876, 1.46, 8.323], [2.225, 0.655, 3.473], [6.992, 5.578, 5.083], [4.017, 12.396, 4.751], [9.681, 11.996, 6.064], [3.017, 2.62, 9.849], [11.625, 4.646, 3.824], [5.156, 4.554, 6.103], [12.383, 6.388, 7.603], [9.805, 8.632, 0.021], [7.474, 2.399, 3.95], [6.695, 10.573, 7.62], [2.356, 0.876, 6.228], [10.181, 6.734, 6.891], [1.209, 5.876, 0.727], [6.485, 0.357, 10.339], [10.741, 1.734, 6.225], [7.404, 11.475, 5.542], [11.072, 10.145, 11.189], [8.909, 3.164, 5.758], [4.244, 4.366, 10.929], [0.11, 8.192, 3.12], [6.664, 4.409, 3.005], [11.33, 10.384, 6.47], [3.117, 9.128, 3.191], [10.243, 1.558, 10.038], [0.549, 8.459, 8.753], [10.737, 9.589, 8.85], [9.577, 5.324, 5.083], [3.861, 7.676, 7.754], [0.432, 6.533, 11.02], [7.211, 7.157, 9.378], [7.587, 5.24, 0.836], [10.583, 0.924, 1.142], [9.508, 7.555, 9.035], [5.57, 2.472, 6.935], [3.866, 1.361, 8.039], [9.439, 8.459, 5.449], [6.138, 8.251, 7.586], [3.406, 10.573, 9.735], [8.236, 1.119, 8.992], [7.632, 3.029, 7.781], [2.972, 4.732, 5.358], [6.561, 4.125, 11.409], [12.087, 4.927, 9.492], [3.339, 4.799, 0.642], [4.804, 5.709, 2.382], [7.506, 8.996, 12.098], [11.386, 5.338, 1.559], [5.074, 11.845, 8.765], [0.094, 2.879, 5.109], [1.834, 10.334, 8.061], [7.146, 7.86, 5.545], [1.42, 10.861, 3.318], [1.023, 3.211, 8.712], [7.754, 11.352, 11.712], [0.543, 12.074, 7.256], [7.816, 4.704, 9.481]]}}, "notes_on_the_results": {"known_limit": "A later test found that the cells of amorphous Si₆₉H₂₁C₁₀ at 2.066 g/cm³ (a packing of 91) have partly unmixed. On average, Si is 94% of the atoms in a cell's richer half and 49% in the other, where a random mix would give about 76% and 62%. The means over the cells may therefore depend on their size, and needn't be a uniform film's. "}, "run_times": ["melt and quenches on learned NEPs in LAMMPS, and an anneal on PET-MAD-S 1.6, 6 runs (113 to 116 atoms): 3,147 to 6,275 s each on 4 vCPUs (AMD EPYC, Intel Xeon).", "r²SCAN+rVV10 relaxation in VASP, 6 runs (113 to 116 atoms): 353 to 1,254 s each on 16 vCPUs (AMD EPYC, Intel Xeon).", "r²SCAN response to a field in VASP, 4 runs (114 to 116 atoms): 716 to 1,497 s each on 16 vCPUs (AMD EPYC, Intel Xeon).", "r²SCAN+rVV10 force constants in VASP, 4 runs (114 to 116 atoms): 520 to 851 s each on 16 vCPUs (AMD EPYC, Intel Xeon).", "r²SCAN+rVV10 elastic constants in VASP, 6 runs (113 to 116 atoms): 705 to 1,360 s each on 16 vCPUs (AMD EPYC, Intel Xeon).", "HSE06 levels in VASP, 4 runs (114 to 116 atoms): 106 to 129 s each on 16 vCPUs (AMD EPYC, Intel Xeon).", "r²SCAN optical spectrum in VASP, 4 runs (114 to 116 atoms): 469 to 653 s each on 16 vCPUs (AMD EPYC, Intel Xeon)."]}